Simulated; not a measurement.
{"formula": "NaSO2", "space_group": "P2/c", "property": "lattice thermal conductivity", "of": {"temperature_K": 300}, "method": {"name": "harmonic phonons by finite displacements in r²SCAN", "program": "Our DFT code for the forces and phonopy 4.13 for the interpolation, with our own scripts for the force constants and sums", "known_error": "In our tests of r²SCAN, 11 of 136 crystals with a measured structure had an imaginary mode, and in 7 crystals whose lowest mode was at 20i to 73i cm⁻¹, VASP's lay within 9 cm⁻¹ of it."}, "notes": ["Wavevectors q are in the reciprocal axes of the conventional cell.", "The remaining notes are on the crystal's structure and ground state.", "The gap in r²SCAN is typically 20 to 30% too narrow, by our tests."], "values": {"conductivity_W_per_m_K": null}, "structure": {"cell": {"a": 6.414, "b": 6.438, "c": 6.588, "beta": 119.54}, "sites": [["Na", "4g", 0.237, 0.1506, 0.0212], ["S", "4g", 0.3073, 0.3474, 0.5705], ["O", "4g", 0.1801, 0.1895, 0.6428], ["O", "4g", 0.3833, 0.2414, 0.413]], "relaxed_in": "r²SCAN", "starting_structure": "a measured one from the Crystallography Open Database"}, "ground_state": {"method": "r²SCAN", "program": "our DFT code", "energy_above_hull_meV_per_atom": 185, "magnetic_order": "none"}, "notes_on_the_results": {"notes": ["No conductivity was calculated, since the Boltzmann equation needs every phonon to be real.", "There are imaginary modes at 1 of the 8 wavevectors that were calculated. The lowest calculated mode is 20i cm⁻¹ at q = (0, 1/2, 0). It has 43% of its kinetic energy on O, 31% on Na and 26% on S. So the crystal would probably distort at 0 K, unless zero-point motion prevents it. Heat can make such a structure stable, which harmonic phonons can't show."]}, "run_times": {"this_property": ["Our DFT code, r²SCAN single point (16 atoms, 96 k-points): 29 s on 4 vCPUs (Intel Xeon).", "Our DFT code, r²SCAN single point, 108 runs: from 10 s (16 atoms, 96 k-points) to 41 s (32 atoms, 48 k-points) on 16 vCPUs (Intel Xeon), summing to 40 min.", "Our DFT code, r²SCAN DFPT permittivity and Born charges with their ground state (16 atoms, 72 k-points, further k-points of its own for the field's response): 23 s on 16 vCPUs (Intel Xeon).", "phonopy, phonon spectrum and thermal properties from given force constants (16 atoms): 6 s on 4 vCPUs (AMD EPYC).", "phonopy, phonon density of states from given force constants (16 atoms): 3 s on 4 vCPUs (AMD EPYC).", "Together these used 11 vCPU-hours."]}}